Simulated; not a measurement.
{"guest": "O", "face": "Rh(211)", "about": "O on the face and between the atoms under it. That bears on whether it gathers at the face of a growing film of Rh, or is buried in it. The face was cut from the crystal with a = 3.81 Å. It has (111) terraces three atoms wide, between (100) steps. In r²SCAN+rVV10 a thinner clean slab has a lower magnetic state, which isn't used.", "coverage": "1 O atom in the cell, or 1.4 on each nm²", "method": "Plane-wave PAW DFT in VASP 6.6.1, with its usual datasets at 450 eV. rev-vdW-DF2 made the structures, from the proposals of the learned potential PET-MAD. RPBE, BEEF-vdW and r²SCAN+rVV10 are single points on those, with all lengths scaled to each one's own lattice. The face is an ideal one, in a small cell with no other defect, and energies are electronic unless they say otherwise. The slab is Rh56, 10.0 Å thick with its lowest 16 atoms held, in a cell of 0.71 nm² by 23.6 Å. Its k-mesh is 3×3 for structures and 4×4 shifted for energies, which are extrapolated from a Gaussian smearing of 0.2 eV, and have a dipole correction. The slab's runs have no spin, and each state was tested for a magnet from one start in rev-vdW-DF2. Against rev-vdW-DF2's, lengths are +1.2% in RPBE, +1.2% in BEEF-vdW, -0.3% in r²SCAN+rVV10. A depth is measured from the surface that a ball of radius 4 Å traces as it rolls over the film's nuclei. An atom is on the face where that is negative, shallow down to 2.15 Å, and deep from there to 4.3 Å.", "search": "PET-MAD relaxed 224 starts of the atom, on the face and under it, and found 25 minima that leave the other atoms on their sites. DFT relaxed the lowest few of each zone, and also started in up to three shallow holes where PET-MAD has no minimum. A zone's state is the lowest that ended there. Any structure in which whole planes of the film had slid was set aside, even if lower, since these values are for the unfaulted film. PET-MAD then tried 40 bands between near minima, and 48 pushes of the atom. A top is the highest saddle that DFT converged on the lowest route that was found between two states, and was followed down on both sides. A route may begin at any site on the face whose depth is less than −0.8 Å, since moves along the face are taken to be easier. A lower state or route may exist, and a hop this near the face needn't have the bulk's barrier. Last, as a test, each buried state with a film atom over 0.6 Å off its clean site was shaken at random, by about 0.08 Å an atom, and relaxed again. One such shake can miss an unstable state.", "known_errors": ["Our check against measurements, mostly quoted ones, had only lone atoms in pure metals, with no halogen and only two on a lattice site. It added the interstitials' zero-point energies. For the deepest H's energy against the enthalpy of solution in the bulk, in 14 cases (H), rev-vdW-DF2 was off by a mean 0.11 eV (24% of their mean size), and by 21% in the changes between them, which met our mark. The first figure is 42% in RPBE, 52% in BEEF-vdW and 23% in r²SCAN+rVV10. For the face's state against the deepest, beside the enthalpy of segregation, in 15 cases (C, S, Si and H), rev-vdW-DF2 was off by a mean 0.29 eV (23% of their mean size), and by 56% in the changes between them, which missed our mark. The first figure is 25% in RPBE, 25% in BEEF-vdW and 30% in r²SCAN+rVV10. Those on a lattice site were off by 0.70 eV (50%) and 0.75 eV (79%), against measurements that we had marked beforehand as weak.", "For the barriers against measured ones, most of which are of diffusion in the bulk and were set beside the inner hop's, in 15 cases (C, H, N and O), rev-vdW-DF2 was off by a mean 0.24 eV (18% of their mean size), and by 34% in the changes between them, which missed our mark. The first figure is 17% in RPBE, 19% in BEEF-vdW and 19% in r²SCAN+rVV10.", "In random samples, the differences between a case's states and tops moved by a mean 0.01 eV (1% of their mean size) and at most 0.10 eV, in 174 cases, with two more k-points each way in rev-vdW-DF2. Lone atoms' formation energies then moved by a mean 0.01 eV (1% of their mean size) and at most 0.14 eV, in 171 cases. The Bader charges' grid wasn't tested.", "Our DFT code, a second code with its own datasets, differed on the energies between states and tops by a mean 0.02 eV (1% of their mean size) and at most 0.14 eV, in 122 cases, and in r²SCAN+rVV10 by a mean 0.02 eV (1% of their mean size) and at most 0.15 eV, in 122 cases. It didn't repeat the formation energies.", "On lattice sites, a larger slab moved those differences in rev-vdW-DF2 by a mean 0.11 eV (13% of their mean size) and at most 0.53 eV, in 18 cases, and the formation energies by a mean 0.09 eV (5% of their mean size) and at most 0.59 eV, in 20 cases.", "Between the atoms, a larger slab moved those differences in rev-vdW-DF2 by a mean 0.08 eV (4% of their mean size) and at most 0.37 eV, in 9 cases, and the formation energies by a mean 0.05 eV (4% of their mean size) and at most 0.20 eV, in 9 cases.", "With three times the starts, on the same potential, 1 of 119 states and 1 of 15 tops were new or over 0.05 eV lower."], "states": {"on the face": {"formation_energy_eV": {"from": "H2O less H2, in the gas", "rev-vdW-DF2": -0.05, "RPBE": 0.26, "BEEF-vdW": 0.16, "r²SCAN+rVV10": -0.04, "range": "0.31 eV, 243% of their mean size", "signs": "differ"}, "in_rev-vdW-DF2": {"depth_Å": -1.5, "height_over_the_clean_face's_outermost_atoms_Å": 1.33, "nearest_neighbours_Å": {"Rh": [1.88, 1.88]}, "bader_charge_e": -0.69, "largest_move_of_a_film_atom_Å": 0.12, "strain_energy_of_the_film_without_its_guests_on_the_structures_mesh_eV": 0.16, "wavenumbers_cm-1": "124 460 535", "it_and_its_neighbours_Å": "O 0.00 0.00 1.33; Rh -1.08 -0.92 0.10; Rh 0.69 1.24 0.10"}}, "shallow": {"formation_energy_eV": {"from": "H2O less H2, in the gas", "rev-vdW-DF2": 2.38, "RPBE": 2.74, "BEEF-vdW": 2.4, "r²SCAN+rVV10": 2.34, "range": "0.40 eV, 16% of their mean size", "signs": "agree"}, "energy_over_that_on_the_face_eV": {"rev-vdW-DF2": 2.43, "RPBE": 2.48, "BEEF-vdW": 2.25, "r²SCAN+rVV10": 2.37, "range": "0.23 eV, 10% of their mean size", "signs": "agree"}, "in_rev-vdW-DF2": {"depth_Å": 0.19, "height_over_the_clean_face's_outermost_atoms_Å": -0.72, "nearest_neighbours_Å": {"Rh": [1.9, 1.99, 2.07, 2.07]}, "bader_charge_e": -0.8, "largest_move_of_a_film_atom_Å": 1.0, "strain_energy_of_the_film_without_its_guests_on_the_structures_mesh_eV": 1.56, "wavenumbers_cm-1": "301 341 610", "it_and_its_neighbours_Å": "O 0.00 0.00 -0.72; Rh -0.90 0.73 0.78; Rh 1.44 -1.17 -1.44; Rh -1.24 -0.77 -2.19; Rh 0.50 1.37 -2.19"}}, "deep": {"formation_energy_eV": {"from": "H2O less H2, in the gas", "rev-vdW-DF2": 3.3, "RPBE": 3.66, "BEEF-vdW": 3.34, "r²SCAN+rVV10": 3.26, "range": "0.40 eV, 12% of their mean size", "signs": "agree"}, "energy_over_that_on_the_face_eV": {"rev-vdW-DF2": 3.35, "RPBE": 3.4, "BEEF-vdW": 3.18, "r²SCAN+rVV10": 3.3, "range": "0.22 eV, 7% of their mean size", "signs": "agree"}, "in_rev-vdW-DF2": {"depth_Å": 2.48, "height_over_the_clean_face's_outermost_atoms_Å": -2.97, "nearest_neighbours_Å": {"Rh": [1.91, 1.92, 1.92, 1.94]}, "bader_charge_e": -0.81, "largest_move_of_a_film_atom_Å": 0.32, "strain_energy_of_the_film_without_its_guests_on_the_structures_mesh_eV": 1.73, "wavenumbers_cm-1": "561 583 633", "it_and_its_neighbours_Å": "O 0.00 0.00 -2.97; Rh 0.45 -0.37 -4.78; Rh -0.51 -1.56 -1.98; Rh 1.43 0.81 -1.98; Rh -1.50 1.23 -2.94"}}}, "barriers": {"rates": "By transition-state theory for one atom, at kT/h over the highest in free energy of the top and the two states, with no tunnelling or count of equivalent paths. Only that atom vibrates, harmonically and as in rev-vdW-DF2, with modes under 50 cm⁻¹ raised to that. At a top it has the two modes across its own motion.", "°C": [200, 300, 400], "from the face to the shallow state": "rev-vdW-DF2's band along the straight way found no saddle, so any is too slight for it to resolve. The barrier is then about the rise from the lower state to the higher, and the way back is nearly free.", "from the shallow state to the deep state": {"route": "PET-MAD's route has 3 saddles, of which DFT tried the highest 1. DFT tried the tops of 3 routes.", "inward": {"no_single_barrier_or_rate": "On PET-MAD the route passes a minimum 1.7 eV under this state, at a depth of -1.4 Å, from which it has to climb 3.6 eV. If it is that deep, it would hold the atom, and the top's height wouldn't give the time that this way takes.", "top_over_this_state_eV": {"rev-vdW-DF2": 2.16, "RPBE": 2.06, "BEEF-vdW": 2.05, "r²SCAN+rVV10": 2.25, "range": "0.20 eV, 9% of their mean size"}}, "outward": {"no_single_barrier_or_rate": "On PET-MAD the route passes a minimum 2.6 eV under this state, at a depth of -1.4 Å, from which it has to climb 1.7 eV. If it is that deep, it would hold the atom, and the top's height wouldn't give the time that this way takes.", "top_over_this_state_eV": {"rev-vdW-DF2": 1.24, "RPBE": 1.14, "BEEF-vdW": 1.12, "r²SCAN+rVV10": 1.32, "range": "0.20 eV, 17% of their mean size"}}, "top_in_rev-vdW-DF2": {"depth_Å": 2.44, "height_over_the_clean_face's_outermost_atoms_Å": -3.0, "nearest_neighbours_Å": {"Rh": [1.87, 1.9, 1.9]}, "bader_charge_e": -0.84, "largest_move_of_a_film_atom_Å": 0.37, "strain_energy_of_the_film_without_its_guests_on_the_structures_mesh_eV": 1.88, "wavenumbers_cm-1": "574 677", "it_and_its_neighbours_Å": "O 0.00 0.00 -3.00; Rh -0.27 0.23 -4.84; Rh -1.17 -1.04 -1.93; Rh 0.79 1.36 -1.94"}, "minima_on_its_two_sides_in_rev-vdW-DF2": {"outer": {"is": "shallow", "depth_Å": 1.69, "eV_against_the_top_on_the_structures_mesh": -1.32}, "inner": {"is": "deep", "depth_Å": 2.48, "eV_against_the_top_on_the_structures_mesh": -1.22}}}}, "run_times": ["rev-vdW-DF2 single points on a crystal at several volumes in VASP (1 atoms): 361 s on 16 vCPUs (AMD EPYC).", "RPBE single points on a crystal at several volumes in VASP (1 atoms): 28 s on 16 vCPUs (Intel Xeon).", "BEEF-vdW single points on a crystal at several volumes in VASP (1 atoms): 242 s on 16 vCPUs (Intel Xeon).", "r²SCAN+rVV10 single points on a crystal at several volumes in VASP (1 atoms): 82 s on 16 vCPUs (AMD EPYC).", "a search with the learned potential PET-MAD, 5 runs (56 to 57 atoms): 22 to 2,041 s each on 16 vCPUs (AMD EPYC, Intel Xeon).", "rev-vdW-DF2 relaxation of a slab in VASP, with the learned potential PET-MAD choosing the steps, 18 runs (56 to 57 atoms): 878 to 5,894 s each on 16 vCPUs (AMD EPYC, Intel Xeon).", "rev-vdW-DF2 single point on a slab in VASP, with Bader's charges by critic2, 7 runs (56 to 57 atoms): 761 to 1,249 s each on 16 vCPUs (AMD EPYC, Intel Xeon).", "RPBE, BEEF-vdW and r²SCAN+rVV10 single points on a slab in VASP, 5 runs (56 to 57 atoms): 3,254 to 6,335 s each on 16 vCPUs (AMD EPYC, Intel Xeon).", "rev-vdW-DF2 test for spin in VASP (56 atoms): 4,342 s on 16 vCPUs (AMD EPYC).", "rev-vdW-DF2 test for spin, force constants of a guest, and single point without it in VASP, 4 runs (57 atoms): 6,911 to 20,479 s each on 16 vCPUs (AMD EPYC).", "rev-vdW-DF2 band between two minima in VASP, with the learned potential PET-MAD choosing the steps (57 atoms): 9,020 s on 32 vCPUs (Intel Xeon).", "rev-vdW-DF2 search for a saddle in VASP, with the learned potential PET-MAD choosing the steps, 3 runs (57 atoms): 2,913 to 3,379 s each on 16 vCPUs (AMD EPYC, Intel Xeon).", "rev-vdW-DF2 relaxations from a saddle's two sides in VASP, with the learned potential PET-MAD choosing the steps (57 atoms): 6,566 s on 16 vCPUs (AMD EPYC).", "rev-vdW-DF2 relaxation of a molecule, and its single points in four functionals, in VASP, 2 runs (2 to 3 atoms): 132 to 209 s each on 16 vCPUs (AMD EPYC)."]}